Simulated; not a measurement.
{"formula": "Fe4O5", "space_group": "Cmcm", "property": "relaxed structure and ground state", "method": {"name": "r²SCANh", "program": "dft", "in_general": "The crystal is relaxed with density functional theory in a plane-wave PAW code, using r²SCANh, a hybrid of r²SCAN with a tenth of exact exchange, with spin. DFT starts from a learned potential's guess (PET-MAD or PET-OMat) where that lies near the starting structure, and from the starting structure too where the guess goes far. A few collinear magnetic orders are tried wherever a moment survives, and the relaxation keeps the starting symmetry unless such an order lowers it. All this is at 0 K, for perfectly ordered crystals, without zero-point energy, spin–orbit coupling, a Hubbard U or long-range dispersion forces. Here r²SCAN relaxes each crystal first and searches its magnetic orders. r²SCANh then relaxes it again on a coarser k-mesh, and its energy is corrected to the usual mesh by the change that r²SCAN shows between the two. That leaves an error of about 2 meV per atom in an insulator, and up to 20 in a metal. Where both functionals give a crystal no moments and a gap of over 0.15 eV, and r²SCAN shows that the coarser mesh displaces its structure, that is corrected in the same way."}, "notes": ["r²SCANh began from r²SCAN's result, and ran on a coarser k-mesh. Its energy is corrected to the usual mesh by the change that r²SCAN shows between the two, which in a metal leaves it uncertain by 5 to 20 meV per atom."], "structure": {"cell": {"a": 2.847, "b": 9.824, "c": 12.553}, "sites": [["Fe", "4a", 0, 0, 0], ["Fe", "4c", 0, 0.5049, 0.25], ["Fe", "8f", 0, 0.2585, 0.6194], ["O", "4c", 0, 0.8478, 0.25], ["O", "8f", 0, 0.0912, 0.1445], ["O", "8f", 0, 0.3598, 0.0441]], "relaxed_in": "r²SCANh", "starting_structure": "a measured one from the Crystallography Open Database", "before_relaxation": {"space_group": "Cmcm", "cell": {"a": 2.896, "b": 9.822, "c": 12.581}, "sites": [["Fe", "4a", 0, 0, 0], ["Fe", "4c", 0, 0.4925, 0.25], ["Fe", "8f", 0, 0.2657, 0.616], ["O", "4c", 0, 0.8236, 0.25], ["O", "8f", 0, 0.0894, 0.1423], ["O", "8f", 0, 0.354, 0.0374]]}}, "values": {"volume_Å3_per_atom": 9.75, "density_g_per_cm3": 5.74, "formation_energy_eV_per_atom": -1.653, "band_gap_eV": 0.0, "magnetic_order": "ferrimagnetic", "net_spin_moment_μB_per_formula_unit": 4.58, "largest_atomic_spin_moment_μB": 3.78}, "measured": ["Measured at an unlisted temperature: a = 2.896 Å, b = 9.822 Å and c = 12.581 Å (Guignard and Crichton, Mineralogical Magazine 78, 361, 2014; COD 9017651). The relaxed volume is 1.9% smaller. In the measured cell, the relaxed fractional coordinates put every atom within 0.24 Å of its measured place. One Fe atom's 6 nearest O in the measured crystal lie at a mean of 2.20 Å, and in the relaxed one the same atoms lie at a mean of 2.11 Å. Either the calculation or the measurement may be at fault, since published coordinates are often much less sure than the cell."], "notes_on_the_results": {"notes": ["Relaxed Fe₄O₅: space group Cmcm, 18 atoms in the primitive cell, 9.75 Å³ per atom, 5.74 g/cm³", "Neighbours: Fe1 has 6 O (2 at 2.02 and 4 at 2.06 Å) [FeO₆ octahedron, angles 87 to 93°]. Fe2 has 6 O (2 at 2.10 and 4 at 2.12 Å) and 4 Fe (2 at 2.84 and 2 at 2.85 Å) [FeO₆ trigonal prism]. Fe3 has 6 O at 1.94 to 2.28 Å and 3 Fe (1 at 2.84 and 2 at 2.85 Å) [FeO₆ octahedron, uneven bonds, angles 80 to 105°]. O1 has 4 Fe (2 at 1.94 and 2 at 2.10 Å). O2 has 5 Fe (1 at 2.02, 2 at 2.08 and 2 at 2.12 Å). O3 has 5 Fe (2 at 2.06, 2 at 2.07 and 1 at 2.28 Å).", "Formation energy: −1.653 eV per atom, from ferromagnetic bcc Fe (space group Im-3m) and O₂ molecules.", "Magnetism: undecided, since the lowest states are too close to rank with confidence. One has opposed spins and no net moment, and the results here are for another, which is ferrimagnetic, with a net moment of 4.58 μB per formula unit (μ₀M = 0.609 T). That doubt is from r²SCAN's search. Spins are opposed in half of the Fe2–Fe3 pairs at 2.84 Å and in none of the Fe1–Fe1 pairs at 2.85 Å. The pairs that O bridges at over 140° are Fe–O–Fe at 4.02 Å (147°), half opposed; and Fe–O–Fe at 4.10 Å (168°), all opposed. The moments within atomic spheres, whose radii are about 0.4 of each atom's shortest bond and so grow with it, are Fe1 3.78 and −3.73; Fe2 3.75; Fe3 3.72 and −3.58; O1 0.13; O2 0.19 and 0.10; O3 0.06 and −0.01 μB. r²SCAN searched the magnetic orders from 55 collinear starts, and its best with opposed spins was then relaxed in r²SCANh, as were parallel spins. In r²SCANh it lies 65 meV per Fe below them, give or take 45 on these k-meshes. In r²SCAN itself, the best order with opposed spins lies 96 meV per Fe below parallel spins.", "This order strains the crystal by up to 2.2% and shifts atoms by up to 0.07 Å, which is averaged out in the structure above. Before that averaging, half of Fe3 has 6 O (5 at 1.96 to 2.05 and 1 at 2.42 Å) and half has 6 O at 1.93 to 2.14 Å; half of Fe1 has 6 O (4 at 2.04 and 2 at 2.05 Å) and half has 6 O (2 at 2.00 and 4 at 2.07 Å).", "r²SCAN had relaxed the crystal to 9.75 Å³ per atom.", "Band gap (r²SCANh): none, so it is a metal. The run keeps the crystal's symmetry, so it would miss a gap that needs orbitals or charges to order."]}, "run_times": {"this_calculation": ["r²SCAN single point, 38 runs: from 10 s (18 atoms, 120 k-points, light settings) to 14 min (36 atoms, 288 k-points, spin-polarised) on 4 vCPUs, summing to 35 min.", "r²SCAN single point, 5 runs (spin-polarised): from 3 s (36 atoms, 90 k-points, light settings) to 4 s (18 atoms, 576 k-points) on one H100 GPU, summing to 18 s.", "r²SCAN single point, 27 runs (spin-polarised): from 6 s (18 atoms, 120 k-points, light settings) to 30 s (36 atoms, 90 k-points, light settings) on 16 vCPUs, summing to 6.2 min.", "r²SCAN relaxation, 3 runs (spin-polarised): from 20 s (18 atoms, 216 k-points, 6 steps) to 51 s (36 atoms, 60 k-points, 6 steps) on 16 vCPUs, summing to 92 s.", "r²SCAN relaxation, 2 runs (spin-polarised, 6 steps): 4 s (18 atoms, 216 k-points) and 6 s (36 atoms, 108 k-points) on one H100 GPU.", "r²SCAN relaxation, 2 runs (18 atoms, 216 k-points, spin-polarised, 7 steps): 2.9 to 4.2 min each on 4 vCPUs (Intel Xeon).", "r²SCAN+U single point, 17 runs: from 15 s (18 atoms, 120 k-points, light settings) to 3.8 min (18 atoms, 120 k-points, spin-polarised, light settings) on 4 vCPUs, summing to 20 min.", "r²SCAN+U single point, 38 runs (spin-polarised): from 13 s to 98 s (both of those: 18 atoms, 120 k-points, light settings) on 16 vCPUs, summing to 23 min.", "r²SCAN+U search for the lowest filling of the orbitals, 2 runs (spin-polarised, light settings): 34 s (36 atoms, 10 k-points) and 9.7 min (18 atoms, 20 k-points) on 4 vCPUs.", "r²SCAN+U single point, with its SCF unconverged, 2 runs (18 atoms, 120 k-points, spin-polarised, light settings): 2.6 to 4.5 min each on 4 vCPUs (AMD EPYC).", "r²SCAN+U single point, with its SCF unconverged, 2 runs (36 atoms, 90 k-points, spin-polarised, light settings): 3.9 to 5.1 min each on 16 vCPUs (AMD EPYC).", "r²SCAN+U single point, 4 runs (spin-polarised, light settings): from 36 s (36 atoms, 60 k-points) to 4.8 min (18 atoms, 120 k-points) on 16 vCPUs (AMD EPYC), summing to 9.7 min.", "r²SCAN+U single point, 2 runs (36 atoms, 90 k-points, spin-polarised, light settings): 5.0 to 7.5 min each on 32 vCPUs.", "r²SCAN+U single point (18 atoms, 120 k-points, spin-polarised, light settings): 68 s on one H100 GPU.", "r²SCANh single point, 4 runs (18 atoms, 96 k-points, spin-polarised): 10 to 22 min each on 16 vCPUs (AMD EPYC), summing to 67 min.", "PBEsol+U single point, 4 runs (18 atoms, spin-polarised): from 5 s to 15 s (both of those: 15 k-points) on 4 vCPUs, summing to 38 s.", "PBEsol+U search for the lowest filling of the orbitals, 2 runs (18 atoms, spin-polarised, light settings): 57 s (15 k-points) and 8.5 min (20 k-points) on 4 vCPUs (Intel Xeon).", "r²SCANh relaxation, 2 runs (18 atoms, 96 k-points, spin-polarised): 33 min (6 steps) and 1.7 h (10 steps) on 16 vCPUs.", "Together these used 79 vCPU-hours and 97 s of an H100."]}}